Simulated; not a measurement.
{"formula": "LaYIr2Ga2", "space_group": "P-3m1", "property": "electric field gradients and quadrupole couplings", "method": {"name": "r²SCAN", "program": "dft", "known_error": "These runs use's own PAW data, which differ from the ground state's."}, "notes": ["The gradients are for atoms at rest. Vzz is the tensor's principal value of largest size. A coupling is the size of eQVzz/h, for the isotope's tabulated quadrupole moment Q (Stone, IAEA, INDC(NDS)-0833, 2021).", "Spin–orbit coupling is left out, which can move the gradients at and beside Ir. In our tests it moved some heavy elements' by next to nothing, and Bi's in Bi₂Se₃ by over half."], "caution": "Some of these results are doubtful; see the notes after them.", "structure": {"cell": {"a": 4.345, "c": 7.684}, "sites": [["La", "1a", 0, 0, 0], ["Y", "1b", 0, 0, 0.5], ["Ir", "2d", "1/3", "2/3", 0.2714], ["Ga", "2d", "1/3", "2/3", 0.7247]], "relaxed_in": "r²SCAN", "starting_structure": "a calculated one from the Alexandria database"}, "values": {"sites": {"La": {"Vzz_1e21_V_per_m2": -14.4, "asymmetry": 0.0, "isotope": "139La", "quadrupole_coupling_size_MHz": 71.5, "highest_NQR_line_MHz": 15.3}, "Y": {"Vzz_1e21_V_per_m2": -4.49, "asymmetry": 0.0}, "Ir": {"Vzz_1e21_V_per_m2": 33.8, "asymmetry": 0.0, "Vzz_axis": "along c", "isotope": "191Ir", "quadrupole_coupling_size_MHz": 668, "highest_NQR_line_MHz": 334}, "Ga": {"Vzz_1e21_V_per_m2": 16.5, "asymmetry": 0.0, "isotope": "69Ga", "quadrupole_coupling_size_MHz": 68.2, "highest_NQR_line_MHz": 34.1}}}, "ground_state": {"method": "r²SCAN", "program": "dft", "energy_above_hull_meV_per_atom": 38, "magnetic_order": "none"}, "notes_on_the_results": {"notes": ["By Löwdin's projections in the DFT code, Ir's d orbitals hold 8.15 electrons, and dxy + dx²−y² − (dxz + dyz)/2 − dz² is −0.09, with z along the axis of Vzz. These counts move charge from anions to cations, so they compare only between sites with like neighbours, and to about 0.03 electron. A positive imbalance makes Vzz more positive, but uneven p orbitals, which aren't counted, often outweigh it.", "The gradient at Ir is less sure than the known error says.", "At La, Y and Ga, a coarser mesh of k-points may change the gradient by up to a quarter, or by 0.04 × 10²¹ V/m² where it is small."]}, "run_times": {"this_property": ["r²SCAN single point with electric field gradients (6 atoms, 3,600 k-points): 81 s on 4 vCPUs (Intel Xeon).", "r²SCAN single point with electric field gradients on a coarser k-mesh as a check (6 atoms, 1,944 k-points): 34 s on 4 vCPUs (Intel Xeon).", "r²SCAN single point (6 atoms, 972 k-points): 22 s on 4 vCPUs (Intel Xeon).", "Together these used 9.1 vCPU-minutes."]}}